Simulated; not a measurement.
{"formula": "Ba2CaS3", "space_group": "P-3m1", "property": "Seebeck coefficient against doping and temperature", "of": {"carriers": "holes"}, "method": {"name": "Boltzmann equation at a constant relaxation time, on r²SCAN's bands with spin–orbit coupling and without rVV10", "program": "The DFT code and BoltzTraP2 26.3.1", "known_error": "In our only tests with gaps over 1 eV in r²SCAN, on three oxides and TiCoSb, whose gaps reach 2.2 eV, it fell short of all 14 measured coefficients, typically by a third. Our checks add no k-points between the lines that a note describes, so a value can occasionally be off by several times what they show, above all where many bands cross near an edge, as in a supercell."}, "notes": ["Each mass is that of one parabolic band with as many holes and the same conductivity or Seebeck coefficient.", "The values without an axis are for grains of all orientations side by side.", "While one sign of carrier conducts, the coefficient depends on how the relaxation time changes with energy, and not on its length. The second set of values has scattering in proportion to the density of states, which in doped crystals missed measurements by more, nearly always falling short, and sometimes had the wrong sign.", "Doping only moves the Fermi level in the static crystal's bands, which is crude at 10²¹ per cm³. Phonon drag and polarons are left out, and whether the crystal can be so doped or so heated isn't calculated.", "The remaining notes are on the crystal's structure and ground state.", "The gap in r²SCAN+rVV10 is typically 20 to 30% too narrow, by our tests."], "caution": "Some of these results are doubtful; see the notes after them.", "structure": {"cell": {"a": 4.341, "c": 10.723}, "sites": [["Ba", "2d", "1/3", "2/3", 0.3216], ["Ca", "1a", 0, 0, 0], ["S", "1b", 0, 0, 0.5], ["S", "2d", "1/3", "2/3", 0.8567]], "relaxed_in": "r²SCAN+rVV10", "starting_structure": "a calculated one from the Open Quantum Materials Database"}, "values": {"net_doping_per_cm3": [1e+18, 1e+19, 1e+20, 1e+21], "seebeck_coefficient_microvolt_per_K": {"300 K": [521, 329, 174, 79], "600 K": [679, 482, 294, 145], "900 K": [762, 564, 369, 193]}, "seebeck_coefficient_with_scattering_by_density_of_states_microvolt_per_K": {"300 K": [409, 218, 74, 19], "600 K": [546, 350, 168, 46], "900 K": [634, 436, 244, 85]}, "seebeck_coefficient_by_axis_microvolt_per_K": {"a": {"300 K": [531, 339, 180, 83], "600 K": [685, 488, 299, 146], "900 K": [764, 565, 370, 192]}, "c": {"300 K": [504, 314, 165, 72], "600 K": [667, 470, 285, 143], "900 K": [758, 560, 366, 194]}}, "conductivity_over_relaxation_time_1e18_per_ohm_m_s": {"300 K": [0.029, 0.28, 2.5, 20], "600 K": [0.022, 0.22, 2.1, 17], "900 K": [0.017, 0.17, 1.6, 14]}, "conductivity_over_relaxation_time_by_axis_1e18_per_ohm_m_s": {"a": {"300 K": [0.026, 0.26, 2.5, 20], "600 K": [0.021, 0.21, 2.1, 18], "900 K": [0.017, 0.17, 1.6, 14]}, "c": {"300 K": [0.033, 0.32, 2.7, 19], "600 K": [0.022, 0.22, 2.1, 16], "900 K": [0.017, 0.17, 1.6, 14]}}, "fermi_level_below_the_valence_band_top_eV": {"300 K": [-0.08, -0.02, 0.06, 0.19], "600 K": [-0.25, -0.13, 0.0, 0.16], "900 K": [-0.46, -0.28, -0.1, 0.11]}, "conductivity_mass_in_electron_masses": {"300 K": [0.99, 1.0, 1.1, 1.4], "600 K": [1.3, 1.3, 1.4, 1.6], "900 K": [1.7, 1.7, 1.7, 2.0]}, "seebeck_mass_in_electron_masses": {"300 K": [1.2, 1.3, 1.7, 2.8], "600 K": [2.1, 2.1, 2.3, 2.9], "900 K": [2.7, 2.7, 2.7, 3.0]}, "highest_power_factor_over_relaxation_time_1e10_W_per_m_K2_s": {"300 K": 12, "600 K": 36, "900 K": 53}, "doping_at_that_power_factor_per_cm3": {"300 K": 1e+21, "600 K": 1e+21, "900 K": 1e+21}, "seebeck_coefficient_at_that_power_factor_microvolt_per_K": {"300 K": 81, "600 K": 145, "900 K": 193}, "with_a_coefficient_of_at_least_100_microvolt_per_K": {"highest_power_factor_over_relaxation_time_1e10_W_per_m_K2_s": {"300 K": 12}, "doping_at_that_power_factor_per_cm3": {"300 K": 5e+20}, "seebeck_coefficient_at_that_power_factor_microvolt_per_K": {"300 K": 100}}, "gap_of_these_bands_eV": 2.44}, "ground_state": {"method": "r²SCAN+rVV10", "program": "dft", "energy_above_hull_meV_per_atom": 46, "magnetic_order": "none"}, "notes_on_the_results": {"notes": ["The bands have a gap of 2.44 eV, against a gap of 2.46 eV without spin–orbit coupling.", "Within 0.3 eV of their top, the valence bands have maxima at Γ (one valley), at Γ (one valley, 0.07 eV lower) and at Γ (one valley, 0.17 eV lower).", "The sums count the calculated bands' states within 1.2 eV of the band edges, with BoltzTraP2's limit on the Fermi function's argument (fd._FD_XMAX) set to 60. For the second set, our script finds the mean squared velocity at each energy in bins of 0.005 meV, on up to eight randomly shifted k-meshes.", "BoltzTraP2 interpolated the bands from 543 k-points that symmetry leaves distinct, and misses further points near the edges by about 1 meV. The crystal's lattice planes lie up to 10.7 Å apart, so each k-point near a band edge was put on a line of 12 across the zone, at right angles to those planes. As a check, the sums were repeated with lines of half as many, and with a Fourier series that is smoother from one line to the next, each time with other random shifts. That changes the given tables of Seebeck coefficients and conductivities by 2% or less, with a coefficient's size taken as at least 86 μV/K and at most 500.", "The highest power factor is sought among the dopings of 10¹⁷ to 10²¹ per cm³ that give the coefficient the carriers' own sign, and leave the Fermi level within 0.5 eV of the gap. At 600 and 900 K it is still rising at one of those limits. At 300 K its coefficient is under 100 μV/K in size, so the carriers' own conduction of heat would leave a poor thermoelectric."]}, "run_times": {"this_property": ["r²SCAN single point, 2 runs (6 atoms): 3 s (81 k-points) and 8 s (243 k-points) on 4 vCPUs (AMD EPYC).", "r²SCAN single point with band energies, 2 runs (6 atoms, 81 k-points): 6 s (bands at 11 k-points) and 11 s (bands at 58 k-points) on 4 vCPUs (AMD EPYC).", "r²SCAN+SOC single point with band energies, 3 runs (6 atoms, 81 k-points): from 7 s (bands at 31 k-points) to 21 s (bands at 92 k-points) on 16 vCPUs (Intel Xeon), summing to 45 s.", "r²SCAN+SOC single point with band energies, 2 runs (6 atoms, 81 k-points): 65 s (bands at 171 k-points) and 67 s (bands at 170 k-points) on 4 vCPUs (Intel Xeon).", "BoltzTraP2, band interpolation and Boltzmann transport, 3 runs (6 atoms, 10 bands): from 14 s (543 irreducible k-points) to 15 s (420 irreducible k-points) on 4 vCPUs (AMD EPYC), summing to 44 s.", "BoltzTraP2, band interpolation and search for valleys (6 atoms, 10 bands, 208 irreducible k-points): 2 s on 4 vCPUs (AMD EPYC).", "Together these used 26 vCPU-minutes."]}}